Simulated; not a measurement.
{"formula": "Hf5Sn3", "space_group": "P6_3/mcm", "property": "the formation energy and the cohesive energy", "method": {"name": "the RPA on formation and cohesion, starting from the crystal as relaxed in r²SCAN", "program": "VASP 6.6.1", "as_run": ["VASP calculated the energy by the RPA, with exact exchange, on r²SCAN's orbitals, for the structure that r²SCAN relaxed, and moved no atom."], "by_quantity": ["formation energy: RPA; from white Sn", "cohesive energy: RPA"], "in_general": "Exact exchange plus correlation in the random-phase approximation (RPA), on r²SCAN's orbitals, for the relaxed crystal, its elements and most free atoms, without vibrations. It takes metals and magnets. In our tests it missed 41 measured formation enthalpies by 0.05 eV per atom on average, and r²SCAN by 0.07. Twelve light insulators' cohesive energies were 0.1 to 0.4 eV per atom below the measurements in Goldzak et al. (2022). VASP gives the exchange and correlation energies. In a second check, our DFT code repeats them for the crystal and most elements, but no free atom. Our own scripts combine and extrapolate runs with several cutoffs, k-meshes, boxes and frozen cores.", "caveats": ["The error is judged from the changes with the k-mesh and from tests against a second program. The cohesive energy's error also has an allowance for the free atoms, which is largest, and partly a guess, for an open d shell. Both errors leave out the RPA's own error.", "The RPA's orbitals, r²SCAN's and not PBEsol's, were chosen here partly because they matched measured energies and volumes slightly better, in tests that may have included this crystal."]}, "notes": ["VASP calculated the energy by the RPA, with exact exchange, on r²SCAN's orbitals, for the structure that r²SCAN relaxed, and moved no atom.", "The exact exchange has a correction for the frozen outer core of Sn, from separate runs with and without those shells in the valence.", "The error is judged from the changes with the k-mesh and from tests against a second program. The cohesive energy's error also has an allowance for the free atoms, which is largest, and partly a guess, for an open d shell. Both errors leave out the RPA's own error. The calculations went as far as 24 k-points for Hf₅Sn₃, with reduced cutoffs on the finest mesh."], "values": {"formation_energy_by_the_RPA_in_eV_per_atom": "-0.43 (from white Sn)", "cohesive_energy_by_the_RPA_in_eV_per_atom": 5.63}, "structure": {"cell": {"a": 8.407, "c": 5.705}, "sites": [["Hf", "4d", "1/3", "2/3", 0], ["Hf", "6g", 0.2456, 0, 0.25], ["Sn", "6g", 0.6075, 0, 0.25]], "relaxed_in": "r²SCAN", "starting_structure": "a measured one from the Crystallography Open Database"}, "notes_on_the_results": {"notes": ["Formation energy by the RPA: −0.43 ± 0.04 eV per atom, from hcp Hf (space group P6_3/mmc) and white Sn (space group I4_1/amd), whose energies were found beforehand. Solid Hf and Sn are as r²SCAN+rVV10 relaxed them.", "r²SCAN itself gives a formation energy of −0.433 eV per atom, from grey Sn (space group Fd-3m). From the RPA's forms of the elements it would give about −0.48.", "Cohesive energy by the RPA: 5.63 ± 0.17 eV per atom, from free atoms, without zero-point motion. For comparison, it gives 6.3 ± 0.3 for hcp Hf and 3.28 for white Sn, in eV per atom.", "r²SCAN itself gives a cohesive energy of 5.63 eV per atom. On the same structure as the RPA, exact exchange alone gives 2.5 eV per atom. All of these leave out spin–orbit coupling, which lowers a free atom of Hf or Sn, whose shell is open. That alone would make a measured cohesive energy lower."], "on_the_method": {"uncertainty_of_the_calculation": {"formation energy": "0.04 eV per atom", "cohesive energy": "0.17 eV per atom"}}}, "run_times": {"this_calculation": ["Choice of k-meshes: 1 s on 4 vCPUs (Intel Xeon).", "VASP, r²SCAN ground state (16 atoms, 12×12×12 k-mesh): 14 min on 16 vCPUs (AMD EPYC).", "VASP, RPA@r²SCAN total energy with its ground state (16 atoms, 2×2×2 k-mesh, 400 eV cutoff, all bands, 267 eV response cutoff): 9.6 h on 32 vCPUs (Intel Xeon).", "VASP, EXX@r²SCAN energy with its ground state, 2 runs (16 atoms, 12 k-points): 4.9 to 6.9 min each on 16 vCPUs (AMD EPYC).", "VASP, RPA@r²SCAN total energy at reduced cutoffs with its ground state, 3 runs (16 atoms, 320 eV cutoff, bands to 179 eV, 122 eV response cutoff): from 24 min (2×2×2 k-mesh) to 2.1 h (24 k-points) on 32 vCPUs (AMD EPYC), summing to 3.3 h.", "Together these used 419 vCPU-hours."]}}